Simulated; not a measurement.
{"series": "exchange with a surface group, as the reaction changes (crystal: 4H-SiC; face: (0001) with bilayer steps; cover of the other sites: H; at a surface C atom at a step's edge)", "what_changes": "the reaction", "about": "These values are gathered from the members' own records, and the series may have further members that aren't given here. A pair of members is compared in the methods that have both. The methods disagree on it if two put it in opposite orders, each by more than any stated margin, and it's otherwise too close to tell if one is within that margin. Signs are counted likewise. A percentage is null where the mean size is within the margin. Agreement between methods doesn't show that they're right.", "quantities": [{"quantity": "the barrier from the lowest earlier minimum on the surface to the saddle, in eV", "methods_and_checks": [{"for": ["Al(CH₃)₃(g) + H* → Al(CH₃)₂* + CH₄(g)", "CH₄(g) + H* → CH₃* + H₂(g)", "NH₃(g) + H* → NH₂* + H₂(g)", "SiH₂Cl₂(g) + H* → SiH₂Cl* + HCl(g)"], "about": "Plane-wave PAW DFT on slabs in the DFT code, with no zero-point terms. A learned potential proposed the structures, r²SCAN+rVV10 converged them, and any other method is a single point on those. This sort of step hasn't been checked against measurements. Where 17 of our saddles' energies from the gas were set against experiments, mostly for small molecules on silicon and metals, r²SCAN+rVV10 was off by 0.38 eV on average (70% of their mean size), and too low in 16. On the same structures the error was 0.30 eV (55%) in rev-vdW-DF2, 0.28 eV (51%) in RPBE. RPBE has no dispersion term, so can put a state that dispersion binds, as it does a large adsorbed molecule, far too high. The methods' agreement is therefore also counted without it."}, {"for": ["SiH₄(g) + H* → SiH₃* + H₂(g)"], "about": "Plane-wave PAW DFT on slabs in the DFT code, with no zero-point terms. A learned potential proposed the structures, r²SCAN+rVV10 converged them, and any other method is a single point on those. This sort of step hasn't been checked against measurements. Where 17 of our saddles' energies from the gas were set against experiments, mostly for small molecules on silicon and metals, r²SCAN+rVV10 was off by 0.38 eV on average (70% of their mean size), and too low in 16. On the same structures the error was 0.30 eV (55%) in rev-vdW-DF2, 0.28 eV (51%) in RPBE. RPBE has no dispersion term, so can put a state that dispersion binds, as it does a large adsorbed molecule, far too high. The methods' agreement is therefore also counted without it. A value “on a cluster” is a hybrid's on the slab, corrected to the named method on a cluster that is cut from it, and so isn't independent of that hybrid's."}], "members": [{"member": "Al(CH₃)₃(g) + H* → Al(CH₃)₂* + CH₄(g)", "r²SCAN+rVV10": 1.8, "HSE06-D3(BJ)": 1.81, "rev-vdW-DF2": 1.79, "RPBE": 2.0, "ωB97M-V": 2.04}, {"member": "CH₄(g) + H* → CH₃* + H₂(g)", "note": "No path was found."}, {"member": "NH₃(g) + H* → NH₂* + H₂(g)", "note": "No path was found."}, {"member": "SiH₂Cl₂(g) + H* → SiH₂Cl* + HCl(g)", "r²SCAN+rVV10": 3.46, "HSE06-D3(BJ)": 3.36, "rev-vdW-DF2": 3.3, "RPBE": 3.32, "ωB97M-V": 3.56}, {"member": "SiH₄(g) + H* → SiH₃* + H₂(g)", "note": "Only a later part of the step has a saddle."}], "agreement": {"margin": 0.03, "all methods but RPBE": {"on_each_member's_sign": {"agree": 2, "disagree": 0}, "on_each_pair's_order": {"agree": 1, "disagree": 0}}, "all methods": {"on_each_member's_sign": {"agree": 2, "disagree": 0}, "on_each_pair's_order": {"agree": 1, "disagree": 0}}, "HSE06-D3(BJ) against r²SCAN+rVV10": {"on_each_member's_sign": {"agree": 2, "disagree": 0}, "on_each_pair's_order": {"agree": 1, "disagree": 0}, "mean_difference": -0.045, "mean_absolute_difference_as_percent_of_the_mean_size": 2.1, "mean_absolute_difference_in_changes_between_members_as_percent_of_their_mean_size": 6.6}, "rev-vdW-DF2 against r²SCAN+rVV10": {"on_each_member's_sign": {"agree": 2, "disagree": 0}, "on_each_pair's_order": {"agree": 1, "disagree": 0}, "mean_difference": -0.085, "mean_absolute_difference_as_percent_of_the_mean_size": 3.2, "mean_absolute_difference_in_changes_between_members_as_percent_of_their_mean_size": 9.0}, "ωB97M-V against r²SCAN+rVV10": {"on_each_member's_sign": {"agree": 2, "disagree": 0}, "on_each_pair's_order": {"agree": 1, "disagree": 0}, "mean_difference": 0.17, "mean_absolute_difference_as_percent_of_the_mean_size": 6.5, "mean_absolute_difference_in_changes_between_members_as_percent_of_their_mean_size": 8.4}, "RPBE against r²SCAN+rVV10": {"on_each_member's_sign": {"agree": 2, "disagree": 0}, "on_each_pair's_order": {"agree": 1, "disagree": 0}, "mean_difference": 0.03, "mean_absolute_difference_as_percent_of_the_mean_size": 6.5, "mean_absolute_difference_in_changes_between_members_as_percent_of_their_mean_size": 20.5}}}, {"quantity": "the largest rise on the whole way from the reactants to the products, any desorption included, in eV", "methods_and_checks": [{"for": ["Al(CH₃)₃(g) + H* → Al(CH₃)₂* + CH₄(g)", "CH₄(g) + H* → CH₃* + H₂(g)", "NH₃(g) + H* → NH₂* + H₂(g)", "SiH₂Cl₂(g) + H* → SiH₂Cl* + HCl(g)"], "about": "Plane-wave PAW DFT on slabs in the DFT code, with no zero-point terms. A learned potential proposed the structures, r²SCAN+rVV10 converged them, and any other method is a single point on those. This sort of step hasn't been checked against measurements. Where 17 of our saddles' energies from the gas were set against experiments, mostly for small molecules on silicon and metals, r²SCAN+rVV10 was off by 0.38 eV on average (70% of their mean size), and too low in 16. On the same structures the error was 0.30 eV (55%) in rev-vdW-DF2, 0.28 eV (51%) in RPBE. RPBE has no dispersion term, so can put a state that dispersion binds, as it does a large adsorbed molecule, far too high. The methods' agreement is therefore also counted without it."}, {"for": ["SiH₄(g) + H* → SiH₃* + H₂(g)"], "about": "Plane-wave PAW DFT on slabs in the DFT code, with no zero-point terms. A learned potential proposed the structures, r²SCAN+rVV10 converged them, and any other method is a single point on those. This sort of step hasn't been checked against measurements. Where 17 of our saddles' energies from the gas were set against experiments, mostly for small molecules on silicon and metals, r²SCAN+rVV10 was off by 0.38 eV on average (70% of their mean size), and too low in 16. On the same structures the error was 0.30 eV (55%) in rev-vdW-DF2, 0.28 eV (51%) in RPBE. RPBE has no dispersion term, so can put a state that dispersion binds, as it does a large adsorbed molecule, far too high. The methods' agreement is therefore also counted without it. A value “on a cluster” is a hybrid's on the slab, corrected to the named method on a cluster that is cut from it, and so isn't independent of that hybrid's."}], "members": [{"member": "Al(CH₃)₃(g) + H* → Al(CH₃)₂* + CH₄(g)", "r²SCAN+rVV10": 1.8, "HSE06-D3(BJ)": 1.81, "rev-vdW-DF2": 1.79, "RPBE": 2.15, "ωB97M-V": 2.04}, {"member": "CH₄(g) + H* → CH₃* + H₂(g)", "note": "No path was found."}, {"member": "NH₃(g) + H* → NH₂* + H₂(g)", "note": "No path was found."}, {"member": "SiH₂Cl₂(g) + H* → SiH₂Cl* + HCl(g)", "r²SCAN+rVV10": 3.46, "HSE06-D3(BJ)": 3.36, "rev-vdW-DF2": 3.3, "RPBE": 3.49, "ωB97M-V": 3.56}, {"member": "SiH₄(g) + H* → SiH₃* + H₂(g)", "note": "Only a later part of the step has a saddle."}], "agreement": {"margin": 0.03, "all methods but RPBE": {"on_each_member's_sign": {"agree": 2, "disagree": 0}, "on_each_pair's_order": {"agree": 1, "disagree": 0}}, "all methods": {"on_each_member's_sign": {"agree": 2, "disagree": 0}, "on_each_pair's_order": {"agree": 1, "disagree": 0}}, "HSE06-D3(BJ) against r²SCAN+rVV10": {"on_each_member's_sign": {"agree": 2, "disagree": 0}, "on_each_pair's_order": {"agree": 1, "disagree": 0}, "mean_difference": -0.045, "mean_absolute_difference_as_percent_of_the_mean_size": 2.1, "mean_absolute_difference_in_changes_between_members_as_percent_of_their_mean_size": 6.6}, "rev-vdW-DF2 against r²SCAN+rVV10": {"on_each_member's_sign": {"agree": 2, "disagree": 0}, "on_each_pair's_order": {"agree": 1, "disagree": 0}, "mean_difference": -0.085, "mean_absolute_difference_as_percent_of_the_mean_size": 3.2, "mean_absolute_difference_in_changes_between_members_as_percent_of_their_mean_size": 9.0}, "ωB97M-V against r²SCAN+rVV10": {"on_each_member's_sign": {"agree": 2, "disagree": 0}, "on_each_pair's_order": {"agree": 1, "disagree": 0}, "mean_difference": 0.17, "mean_absolute_difference_as_percent_of_the_mean_size": 6.5, "mean_absolute_difference_in_changes_between_members_as_percent_of_their_mean_size": 8.4}, "RPBE against r²SCAN+rVV10": {"on_each_member's_sign": {"agree": 2, "disagree": 0}, "on_each_pair's_order": {"agree": 1, "disagree": 0}, "mean_difference": 0.19, "mean_absolute_difference_as_percent_of_the_mean_size": 7.2, "mean_absolute_difference_in_changes_between_members_as_percent_of_their_mean_size": 19.3}}}, {"quantity": "the saddle's energy from the gas, in eV", "methods_and_checks": [{"for": ["Al(CH₃)₃(g) + H* → Al(CH₃)₂* + CH₄(g)", "CH₄(g) + H* → CH₃* + H₂(g)", "NH₃(g) + H* → NH₂* + H₂(g)", "SiH₂Cl₂(g) + H* → SiH₂Cl* + HCl(g)"], "about": "Plane-wave PAW DFT on slabs in the DFT code, with no zero-point terms. A learned potential proposed the structures, r²SCAN+rVV10 converged them, and any other method is a single point on those. This sort of step hasn't been checked against measurements. Where 17 of our saddles' energies from the gas were set against experiments, mostly for small molecules on silicon and metals, r²SCAN+rVV10 was off by 0.38 eV on average (70% of their mean size), and too low in 16. On the same structures the error was 0.30 eV (55%) in rev-vdW-DF2, 0.28 eV (51%) in RPBE. RPBE has no dispersion term, so can put a state that dispersion binds, as it does a large adsorbed molecule, far too high. The methods' agreement is therefore also counted without it."}, {"for": ["SiH₄(g) + H* → SiH₃* + H₂(g)"], "about": "Plane-wave PAW DFT on slabs in the DFT code, with no zero-point terms. A learned potential proposed the structures, r²SCAN+rVV10 converged them, and any other method is a single point on those. This sort of step hasn't been checked against measurements. Where 17 of our saddles' energies from the gas were set against experiments, mostly for small molecules on silicon and metals, r²SCAN+rVV10 was off by 0.38 eV on average (70% of their mean size), and too low in 16. On the same structures the error was 0.30 eV (55%) in rev-vdW-DF2, 0.28 eV (51%) in RPBE. RPBE has no dispersion term, so can put a state that dispersion binds, as it does a large adsorbed molecule, far too high. The methods' agreement is therefore also counted without it. A value “on a cluster” is a hybrid's on the slab, corrected to the named method on a cluster that is cut from it, and so isn't independent of that hybrid's."}], "members": [{"member": "Al(CH₃)₃(g) + H* → Al(CH₃)₂* + CH₄(g)", "r²SCAN+rVV10": 1.31, "HSE06-D3(BJ)": 1.21, "rev-vdW-DF2": 1.33, "RPBE": 2.15, "ωB97M-V": 1.51}, {"member": "CH₄(g) + H* → CH₃* + H₂(g)", "note": "No path was found."}, {"member": "NH₃(g) + H* → NH₂* + H₂(g)", "note": "No path was found."}, {"member": "SiH₂Cl₂(g) + H* → SiH₂Cl* + HCl(g)", "r²SCAN+rVV10": 3.16, "HSE06-D3(BJ)": 2.91, "rev-vdW-DF2": 2.99, "RPBE": 3.49, "ωB97M-V": 3.18}, {"member": "SiH₄(g) + H* → SiH₃* + H₂(g)", "note": "Only a later part of the step has a saddle."}], "agreement": {"margin": 0.03, "all methods but RPBE": {"on_each_member's_sign": {"agree": 2, "disagree": 0}, "on_each_pair's_order": {"agree": 1, "disagree": 0}}, "all methods": {"on_each_member's_sign": {"agree": 2, "disagree": 0}, "on_each_pair's_order": {"agree": 1, "disagree": 0}}, "HSE06-D3(BJ) against r²SCAN+rVV10": {"on_each_member's_sign": {"agree": 2, "disagree": 0}, "on_each_pair's_order": {"agree": 1, "disagree": 0}, "mean_difference": -0.175, "mean_absolute_difference_as_percent_of_the_mean_size": 7.8, "mean_absolute_difference_in_changes_between_members_as_percent_of_their_mean_size": 8.1}, "rev-vdW-DF2 against r²SCAN+rVV10": {"on_each_member's_sign": {"agree": 2, "disagree": 0}, "on_each_pair's_order": {"agree": 1, "disagree": 0}, "mean_difference": -0.075, "mean_absolute_difference_as_percent_of_the_mean_size": 4.3, "mean_absolute_difference_in_changes_between_members_as_percent_of_their_mean_size": 10.3}, "ωB97M-V against r²SCAN+rVV10": {"on_each_member's_sign": {"agree": 2, "disagree": 0}, "on_each_pair's_order": {"agree": 1, "disagree": 0}, "mean_difference": 0.11, "mean_absolute_difference_as_percent_of_the_mean_size": 4.9, "mean_absolute_difference_in_changes_between_members_as_percent_of_their_mean_size": 9.7}, "RPBE against r²SCAN+rVV10": {"on_each_member's_sign": {"agree": 2, "disagree": 0}, "on_each_pair's_order": {"agree": 1, "disagree": 0}, "mean_difference": 0.585, "mean_absolute_difference_as_percent_of_the_mean_size": 26.2, "mean_absolute_difference_in_changes_between_members_as_percent_of_their_mean_size": 27.6}}}, {"quantity": "the adsorption energy, in eV", "methods_and_checks": [{"for": ["Al(CH₃)₃(g) + H* → Al(CH₃)₂* + CH₄(g)", "CH₄(g) + H* → CH₃* + H₂(g)", "SiH₂Cl₂(g) + H* → SiH₂Cl* + HCl(g)"], "about": "Plane-wave PAW DFT on slabs in the DFT code, with no zero-point terms. A learned potential proposed the structures, r²SCAN+rVV10 converged them, and any other method is a single point on those. This sort of step hasn't been checked against measurements. Where 17 of our saddles' energies from the gas were set against experiments, mostly for small molecules on silicon and metals, r²SCAN+rVV10 was off by 0.38 eV on average (70% of their mean size), and too low in 16. On the same structures the error was 0.30 eV (55%) in rev-vdW-DF2, 0.28 eV (51%) in RPBE. RPBE has no dispersion term, so can put a state that dispersion binds, as it does a large adsorbed molecule, far too high. The methods' agreement is therefore also counted without it."}, {"for": ["SiH₄(g) + H* → SiH₃* + H₂(g)"], "about": "Plane-wave PAW DFT on slabs in the DFT code, with no zero-point terms. A learned potential proposed the structures, r²SCAN+rVV10 converged them, and any other method is a single point on those. This sort of step hasn't been checked against measurements. Where 17 of our saddles' energies from the gas were set against experiments, mostly for small molecules on silicon and metals, r²SCAN+rVV10 was off by 0.38 eV on average (70% of their mean size), and too low in 16. On the same structures the error was 0.30 eV (55%) in rev-vdW-DF2, 0.28 eV (51%) in RPBE. RPBE has no dispersion term, so can put a state that dispersion binds, as it does a large adsorbed molecule, far too high. The methods' agreement is therefore also counted without it. A value “on a cluster” is a hybrid's on the slab, corrected to the named method on a cluster that is cut from it, and so isn't independent of that hybrid's."}], "members": [{"member": "Al(CH₃)₃(g) + H* → Al(CH₃)₂* + CH₄(g)", "r²SCAN+rVV10": -0.49, "HSE06-D3(BJ)": -0.61, "rev-vdW-DF2": -0.46, "RPBE": 0.15, "ωB97M-V": -0.53}, {"member": "CH₄(g) + H* → CH₃* + H₂(g)", "r²SCAN+rVV10": -0.14, "HSE06-D3(BJ)": -0.17, "rev-vdW-DF2": -0.14, "RPBE": 0.07, "ωB97M-V": -0.17}, {"member": "SiH₂Cl₂(g) + H* → SiH₂Cl* + HCl(g)", "r²SCAN+rVV10": -0.3, "HSE06-D3(BJ)": -0.45, "rev-vdW-DF2": -0.31, "RPBE": 0.17, "ωB97M-V": -0.38}, {"member": "SiH₄(g) + H* → SiH₃* + H₂(g)", "note": "Its own record lists a doubt. Its path starts with one bond already parted, for which no saddle was located.", "r²SCAN+rVV10": -0.19, "CCSD(T) on a cluster": -0.25, "HSE06-D3(BJ)": -0.3, "rev-vdW-DF2": -0.21, "RPBE": 0.1, "ωB97M-V": -0.25}], "agreement": {"margin": 0.03, "all methods but RPBE and CCSD(T) on a cluster": {"on_each_member's_sign": {"agree": 4, "disagree": 0}, "on_each_pair's_order": {"agree": 6, "disagree": 0}}, "all methods": {"on_each_member's_sign": {"agree": 0, "disagree": 4}, "on_each_pair's_order": {"agree": 0, "disagree": 4, "too_close_to_tell": 2}}, "HSE06-D3(BJ) against r²SCAN+rVV10": {"on_each_member's_sign": {"agree": 4, "disagree": 0}, "on_each_pair's_order": {"agree": 6, "disagree": 0}, "mean_difference": -0.103, "mean_absolute_difference_as_percent_of_the_mean_size": 36.6, "mean_absolute_difference_in_changes_between_members_as_percent_of_their_mean_size": 31.9}, "rev-vdW-DF2 against r²SCAN+rVV10": {"on_each_member's_sign": {"agree": 4, "disagree": 0}, "on_each_pair's_order": {"agree": 6, "disagree": 0}, "mean_difference": 0.0, "mean_absolute_difference_as_percent_of_the_mean_size": 5.4, "mean_absolute_difference_in_changes_between_members_as_percent_of_their_mean_size": 13.8}, "ωB97M-V against r²SCAN+rVV10": {"on_each_member's_sign": {"agree": 4, "disagree": 0}, "on_each_pair's_order": {"agree": 6, "disagree": 0}, "mean_difference": -0.0525, "mean_absolute_difference_as_percent_of_the_mean_size": 18.8, "mean_absolute_difference_in_changes_between_members_as_percent_of_their_mean_size": 14.7}, "RPBE against r²SCAN+rVV10": {"on_each_member's_sign": {"agree": 0, "disagree": 4}, "on_each_pair's_order": {"agree": 0, "disagree": 4, "too_close_to_tell": 2}, "mean_difference": 0.403, "mean_absolute_difference_as_percent_of_the_mean_size": 143.8, "mean_absolute_difference_in_changes_between_members_as_percent_of_their_mean_size": 126.7}}}, {"quantity": "the reaction energy, in eV", "methods_and_checks": [{"for": ["Al(CH₃)₃(g) + H* → Al(CH₃)₂* + CH₄(g)", "CH₄(g) + H* → CH₃* + H₂(g)", "NH₃(g) + H* → NH₂* + H₂(g)", "SiH₂Cl₂(g) + H* → SiH₂Cl* + HCl(g)"], "about": "Plane-wave PAW DFT on slabs in the DFT code, with no zero-point terms. A learned potential proposed the structures, r²SCAN+rVV10 converged them, and any other method is a single point on those. This sort of step hasn't been checked against measurements. Where 17 of our saddles' energies from the gas were set against experiments, mostly for small molecules on silicon and metals, r²SCAN+rVV10 was off by 0.38 eV on average (70% of their mean size), and too low in 16. On the same structures the error was 0.30 eV (55%) in rev-vdW-DF2, 0.28 eV (51%) in RPBE. RPBE has no dispersion term, so can put a state that dispersion binds, as it does a large adsorbed molecule, far too high. The methods' agreement is therefore also counted without it."}, {"for": ["SiH₄(g) + H* → SiH₃* + H₂(g)"], "about": "Plane-wave PAW DFT on slabs in the DFT code, with no zero-point terms. A learned potential proposed the structures, r²SCAN+rVV10 converged them, and any other method is a single point on those. This sort of step hasn't been checked against measurements. Where 17 of our saddles' energies from the gas were set against experiments, mostly for small molecules on silicon and metals, r²SCAN+rVV10 was off by 0.38 eV on average (70% of their mean size), and too low in 16. On the same structures the error was 0.30 eV (55%) in rev-vdW-DF2, 0.28 eV (51%) in RPBE. RPBE has no dispersion term, so can put a state that dispersion binds, as it does a large adsorbed molecule, far too high. The methods' agreement is therefore also counted without it. A value “on a cluster” is a hybrid's on the slab, corrected to the named method on a cluster that is cut from it, and so isn't independent of that hybrid's."}], "members": [{"member": "Al(CH₃)₃(g) + H* → Al(CH₃)₂* + CH₄(g)", "r²SCAN+rVV10": -0.64, "HSE06-D3(BJ)": -0.82, "rev-vdW-DF2": -0.61, "RPBE": 0.02, "ωB97M-V": -0.7}, {"member": "CH₄(g) + H* → CH₃* + H₂(g)", "r²SCAN+rVV10": 1.23, "HSE06-D3(BJ)": 1.18, "rev-vdW-DF2": 1.1, "RPBE": 1.54, "ωB97M-V": 1.19}, {"member": "NH₃(g) + H* → NH₂* + H₂(g)", "r²SCAN+rVV10": 1.47, "HSE06-D3(BJ)": 1.48, "rev-vdW-DF2": 1.33, "RPBE": 1.74, "ωB97M-V": 1.5}, {"member": "SiH₂Cl₂(g) + H* → SiH₂Cl* + HCl(g)", "r²SCAN+rVV10": 1.21, "HSE06-D3(BJ)": 0.94, "rev-vdW-DF2": 1.13, "RPBE": 1.68, "ωB97M-V": 1.08}, {"member": "SiH₄(g) + H* → SiH₃* + H₂(g)", "note": "Its own record lists a doubt.", "r²SCAN+rVV10": 0.38, "CCSD(T) on a cluster": 0.33, "HSE06-D3(BJ)": 0.23, "rev-vdW-DF2": 0.35, "RPBE": 0.85, "ωB97M-V": 0.33}], "agreement": {"margin": 0.03, "all methods but RPBE and CCSD(T) on a cluster": {"on_each_member's_sign": {"agree": 5, "disagree": 0}, "on_each_pair's_order": {"agree": 9, "disagree": 0, "too_close_to_tell": 1}}, "all methods": {"on_each_member's_sign": {"agree": 4, "disagree": 0, "too_close_to_tell": 1}, "on_each_pair's_order": {"agree": 9, "disagree": 1}}, "HSE06-D3(BJ) against r²SCAN+rVV10": {"on_each_member's_sign": {"agree": 5, "disagree": 0}, "on_each_pair's_order": {"agree": 9, "disagree": 0, "too_close_to_tell": 1}, "mean_difference": -0.128, "mean_absolute_difference_as_percent_of_the_mean_size": 13.4, "mean_absolute_difference_in_changes_between_members_as_percent_of_their_mean_size": 13.6}, "rev-vdW-DF2 against r²SCAN+rVV10": {"on_each_member's_sign": {"agree": 5, "disagree": 0}, "on_each_pair's_order": {"agree": 9, "disagree": 0, "too_close_to_tell": 1}, "mean_difference": -0.07, "mean_absolute_difference_as_percent_of_the_mean_size": 8.3, "mean_absolute_difference_in_changes_between_members_as_percent_of_their_mean_size": 8.7}, "ωB97M-V against r²SCAN+rVV10": {"on_each_member's_sign": {"agree": 5, "disagree": 0}, "on_each_pair's_order": {"agree": 9, "disagree": 0, "too_close_to_tell": 1}, "mean_difference": -0.05, "mean_absolute_difference_as_percent_of_the_mean_size": 6.3, "mean_absolute_difference_in_changes_between_members_as_percent_of_their_mean_size": 6.7}, "RPBE against r²SCAN+rVV10": {"on_each_member's_sign": {"agree": 4, "disagree": 0, "too_close_to_tell": 1}, "on_each_pair's_order": {"agree": 9, "disagree": 0, "too_close_to_tell": 1}, "mean_difference": 0.436, "mean_absolute_difference_as_percent_of_the_mean_size": 44.2, "mean_absolute_difference_in_changes_between_members_as_percent_of_their_mean_size": 18.5}}}]}